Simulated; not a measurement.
{"formula": "YFe2O4", "space_group": "C2/m", "property": "band gap", "method": {"name": "HSE06, without phonons or spin–orbit coupling", "program": "dft", "known_error": "In our tests on 44 magnetic insulators of 3d metals, HSE06 missed the measured gap, mostly an edge of absorption, by 0.7 eV on average, and was usually too wide."}, "notes": ["Whether the gap is direct is judged in the zone of the magnetic cell, which is twice as large as the crystal's primitive cell and folds its bands.", "HSE06 can hold up moments and open a false gap in a compound that is really a metal, as many with one d electron or a mixed valence are.", "The remaining notes are on the crystal's structure and ground state.", "A real form can lie above another if it is made at high pressure or temperature. DFT can also misrank two forms, as r²SCAN puts rutile above anatase, and hcp Co above bcc.", "r²SCAN+U can choose the wrong magnetic order, or give one to a crystal that really has none.", "With a U, an order of the d orbitals can distort a crystal far more than it really does."], "caution": "Some of these results are doubtful; see the notes after them.", "structure": {"cell": {"a": 6.093, "b": 3.51, "c": 8.499, "beta": 103.59}, "sites": [["Y", "2a", 0, 0, 0], ["Fe", "4i", 0.2144, 0, 0.6389], ["O", "4i", 0.129, 0, 0.3845], ["O", "4i", 0.2923, 0, 0.8749]], "relaxed_in": "r²SCAN+U (U = 2.5 eV on Fe)", "starting_structure": "a calculated one from the Materials Project"}, "values": {"band_gap_eV": 0.87, "gap_type": "indirect, but nearly direct", "least_direct_gap_eV": 0.9, "sizes_of_the_largest_moments_within_atomic_spheres_μB": {"Fe": 3.87, "O": 0.21}}, "ground_state": {"method": "r²SCAN+U", "program": "dft", "energy_above_hull_meV_per_atom": 62, "band_gap_eV": 0.0, "magnetic_order": "antiferromagnetic"}, "notes_on_the_results": {"notes": ["HSE06's state is the lower of two that were found with the d or f orbitals filled differently, by 6 meV per atom.", "The structure was relaxed as a metal's, since r²SCAN+U leaves it no gap.", "The remaining notes are on the crystal's structure and ground state.", "The crystal's structure is within 0.1 Å of space group R-3m.", "The crystal's relaxation began in space group R-3m with 7 atoms in the primitive cell, and didn't keep that symmetry.", "Another structure of this formula, one from the Materials Project in space group P2_1/m, lies 27 meV per atom below the crystal.", "The lowest calculated mixture of competing phases rests on the fitted energy of Fe, with which that metal's compounds are usually off by 0.1 eV for each of its atoms, and seldom by over 0.3. Alloys and other metal-rich compounds of Fe are left out in r²SCAN+U, and one of them might lower the mixture.", "The crystal comes out as a metal with its U, which suits insulators: a U favours moments, and an order of charges or orbitals that would open a gap can be missed."]}, "run_times": {"this_property": ["HSE06 single point with band energies, 6 runs (14 atoms, 135 k-points, spin-polarised): from 5.2 min (bands at 3 k-points) to 13 min (bands at 15 k-points) on 16 vCPUs, summing to 62 min.", "PBEsol+U single point, 2 runs (14 atoms, 15 k-points, spin-polarised): 6 to 11 s each on 4 vCPUs (AMD EPYC).", "PBEsol+U search for the lowest filling of the orbitals (14 atoms, 15 k-points, spin-polarised, light settings): 54 s on 4 vCPUs (AMD EPYC).", "Together these used 17 vCPU-hours."]}}